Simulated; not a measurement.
{"formula": "CsAu", "space_group": "Cmcm", "property": "refractive index and optical absorption", "method": {"name": "r²SCAN with spin–orbit coupling, by independent particles, with the shift that would give HSE06's gap without the coupling, and without excitons, local fields or phonons", "program": "dft", "known_error": "In our tests it missed 15 measured gaps of compounds of Tl, Pb or Bi by 0.4 eV on average, mostly too low, and eight refractive indices were 4% too high."}, "notes": ["Each transition is smeared by 0.1 eV, which limits how well an onset is placed.", "The remaining notes are on the crystal's structure and ground state.", "In an intermetallic compound, boride, carbide or silicide of a transition metal, the gap in r²SCAN can be too wide as well as too narrow."], "values": {"refractive_index_at_long_wavelengths": 2.97, "electronic_permittivity": 9.0, "refractive_index_at_589_nm": 2.92, "refractive_index_at_589_nm_by_polarisation": {"along a": 2.51, "along b": 2.62, "along c": 3.62}, "birefringence_at_long_wavelengths": 1.066, "birefringence_at_589_nm": 1.107, "abbe_number": null, "onset_of_direct_absorption_at_1_per_μm_eV": 0.56, "onset_above_band_gap_eV": 0.21, "onset_of_direct_absorption_at_10_per_μm_eV": 1.58, "direct_absorption_at_589_nm_per_μm": 26, "efficiency_of_an_ideal_solar_cell_0.5_μm_thick_by_direct_absorption_percent": 7.0}, "structure": {"cell": {"a": 5.053, "b": 12.71, "c": 4.998}, "sites": [["Cs", "4c", 0, 0.1411, 0.25], ["Au", "4c", 0, 0.4392, 0.25]], "relaxed_in": "r²SCAN", "starting_structure": "a calculated one from the Alexandria database"}, "ground_state": {"method": "r²SCAN", "program": "dft", "energy_above_hull_meV_per_atom": 0, "magnetic_order": "none"}, "notes_on_the_results": {"notes": ["Every transition is moved down by 0.03 eV, which without the coupling would make the least direct gap 0.43 eV, as in HSE06. The coupling widens r²SCAN's least direct gap by 0.02 eV, to 0.49 eV, which the shift makes 0.46 eV. It leaves r²SCAN's band gap as it is, so the band gap is taken as the 0.36 eV in HSE06.", "Some polarisation reaches 1 per μm at 0.46 eV, and at 1.03 eV all of them do, a spread of 0.57 eV. By axis, it is first reached at 1.03 eV along a, 0.46 eV along b and 0.86 eV along c.", "Up to 7 eV, the mean ε₂, smoothed by 0.1 eV, has peaks of 7.4 at 2.1 eV and 6.2 at 3.4 eV.", "Light of 589 nm lies above the direct gap, so the index there is the real part of a complex one, which we haven't tested and which can change fast with the wavelength. The mean index doesn't rise from 656 nm to 486, where it is 3.07 and 2.71, so it has no Abbe number.", "The mean indices, the absorption, its onsets and the efficiency are from n and k averaged over the three principal polarisations, whose permittivities are the eigenvalues of the complex tensor. The electronic permittivity is the mean of those eigenvalues in the static limit, and so needn't be the mean index squared. At 589 nm the three polarisations have indices of 2.51, 2.62 and 3.62, and coefficients 4πk/λ of 15, 9.6 and 52 per μm. Where the polarisations differ much, a real film or powder can be far from their mean, depending on its grains' size and orientation.", "Sunlight (AM1.5G) offers 67.6 mA/cm² above the band gap of 0.36 eV, of which a film 500 nm thick on a mirror, with no reflection at its front, absorbs 63.2 by direct transitions. With only the radiative loss of a perfect absorber with that gap, a film's efficiency would be 7.0%.", "Without the coupling, by the same functional and shift, absorption would reach 1 per μm at 0.55 eV, which is 0.19 eV above its band gap of 0.36 eV; the spread between polarisations would be 0.63 eV; at 589 nm the absorption would be 22 per μm and the index 2.95; a film's efficiency would be 7.1%.", "The onsets share the error of HSE06's gap. In our tests on 27 semiconductors to which it gave under 1 eV, HSE06 missed the measured gap by 0.2 eV on average."]}, "run_times": {"this_property": ["r²SCAN single point, 2 runs (4 atoms): 6 s (75 k-points) and 12 s (256 k-points) on 4 vCPUs (Intel Xeon).", "HSE06 single point with band energies (4 atoms, 162 k-points, bands at 3 k-points): 17 s on 16 vCPUs (Intel Xeon).", "r²SCAN+SOC single point with band energies (4 atoms, 120 k-points, with a search for the band edges over many further k-points): 6 s on 16 vCPUs (Intel Xeon).", "r²SCAN+SOC single point with independent-particle optics (4 atoms, 256 k-points, 6,912-point k-mesh for the optics, 112 bands): 4.5 min on 16 vCPUs (Intel Xeon).", "r²SCAN single point with independent-particle optics (4 atoms, 256 k-points, 6,912-point k-mesh for the optics, 56 bands): 25 s on 16 vCPUs (AMD EPYC).", "r²SCAN single point with independent-particle optics (4 atoms, 200 k-points, 100-point k-mesh for the optics, 56 bands, k·p interpolation between the k-points): 22 s on 4 vCPUs (Intel Xeon).", "Together these used 87 vCPU-minutes."]}}